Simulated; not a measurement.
{"formula": "NiPt3Zn2", "space_group": "P4/mmm", "property": "electric field gradients and quadrupole couplings", "method": {"name": "r²SCAN", "program": "our DFT code", "known_error": "These runs use our DFT code's usual PAW data, as the ground state did."}, "notes": ["The gradients are for atoms at rest. Vzz is the tensor's principal value of largest size. A coupling is the size of eQVzz/h, for the isotope's tabulated quadrupole moment Q (Stone, IAEA, INDC(NDS)-0833, 2021). A site's number counts its element's sites in the structure's order.", "Spin–orbit coupling is left out, which can move the gradients at and beside Pt. In our tests it moved some heavy elements' by next to nothing, and Bi's in Bi₂Se₃ by over half.", "The gradients are those of the magnetic state, whose order, uneven filling of the orbitals or slight distortion can give a site a gradient or an asymmetry that the structure's symmetry forbids. Where it makes a site's atoms differ, the largest is given. An NQR line leaves out the hyperfine field of that order, which would split it.", "The remaining notes are on the crystal's structure and ground state.", "r²SCAN can give a metal moments that are too large, or that the real one lacks, and can choose the wrong order."], "caution": "Some of these results are doubtful; see the notes after them.", "values": {"sites": {"Ni": {"Vzz_1e21_V_per_m2": -6.94, "asymmetry": 0.0, "isotope": "61Ni", "quadrupole_coupling_size_MHz": 27.2, "highest_NQR_line_MHz": 13.6}, "Pt1": {"Vzz_1e21_V_per_m2": -10.9, "asymmetry": 0.0, "Vzz_axis": "along c (towards a neighbouring Pt)"}, "Pt2": {"Vzz_1e21_V_per_m2": -7.32, "asymmetry": 0.0, "Vzz_axis": "along c (towards a neighbouring Pt)"}, "Zn": {"Vzz_1e21_V_per_m2": 0.09, "asymmetry": 0.0, "isotope": "67Zn", "quadrupole_coupling_size_MHz": 0.257, "highest_NQR_line_MHz": 0.077}}}, "structure": {"cell": {"a": 3.093, "c": 8.658}, "sites": [["Ni", "1a", 0, 0, 0], ["Pt", "1d", 0.5, 0.5, 0.5], ["Pt", "2h", 0.5, 0.5, 0.1605], ["Zn", "2g", 0, 0, 0.3272]], "relaxed_in": "r²SCAN", "starting_structure": "a calculated one from the Alexandria database"}, "ground_state": {"method": "r²SCAN", "program": "our DFT code", "energy_above_hull_meV_per_atom": 49, "magnetic_order": "antiferromagnetic", "kind_of_order_is_decided_in_this_method": false}, "notes_on_the_results": {"notes": ["By Löwdin's projections in our DFT code, Pt1's d orbitals hold 9.35 electrons, and dxy + dx²−y² − (dxz + dyz)/2 − dz² is +0.02, with z along the axis of Vzz; Pt2's d orbitals hold 9.23 electrons, and dxy + dx²−y² − (dxz + dyz)/2 − dz² is +0.04, with z along the axis of Vzz. These counts move charge from anions to cations, so they compare only between sites with like neighbours, and to about 0.03 electron. A positive imbalance makes Vzz more positive, but uneven p orbitals, which aren't counted, often outweigh it.", "The gradient at Pt1 and Pt2 is what is left of large parts that cancel.", "The gradient at Ni is less sure than the known error says. In our repeats of gradients over 0.3 × 10²¹ V/m² that passed our other checks, our DFT code's and VASP's sizes differed by over a quarter at 17 of 48 sites of Ni, against 4% of the sites of most other elements.", "At Ni and Zn, a coarser mesh of k-points may change the gradient by up to a quarter, or by 0.04 × 10²¹ V/m² where it is small.", "We haven't compared a gradient at Pt1 and Pt2 with measurement, so the known error doesn't cover it.", "The remaining notes are on the crystal's structure and ground state.", "The magnetic order is undecided, since the lowest states are too close to rank with confidence."]}, "run_times": {"this_property": ["Our DFT code, r²SCAN single point with electric field gradients (12 atoms, 1,156 k-points, spin-polarised): 42 s on 16 vCPUs (Intel Xeon).", "Our DFT code, r²SCAN single point with electric field gradients on a coarser k-mesh as a check (12 atoms, 484 k-points, spin-polarised): 2.5 min on 4 vCPUs (Intel Xeon).", "Our DFT code, r²SCAN single point (12 atoms, 484 k-points, spin-polarised): 20 s on 16 vCPUs (AMD EPYC).", "Together these used 26 vCPU-minutes."]}}